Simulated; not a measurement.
{"formula": "RbTaCl6", "space_group": "R-3m", "property": "band gap", "method": {"name": "HSE06, without phonons or spin–orbit coupling, but for the values that name the coupling", "program": "dft", "known_error": "We have no test on such crystals, and in our tests on other compounds of early transition metals HSE06 was usually wider than the measured gap, mostly an edge of absorption, by 0.4 to 1.0 eV."}, "notes": ["The change that spin–orbit coupling makes to the gap is from HSE06 made self-consistent with it.", "Coordinates of k are in the reciprocal axes of the conventional cell."], "values": {"band_gap_eV": 3.57, "gap_type": "indirect", "valence_top_at": "Γ", "conduction_bottom_at": "zone-boundary point k = (0.5, 0.5, 0)", "least_direct_gap_eV": 3.86, "least_direct_gap_at": "Γ", "band_gap_with_spin_orbit_eV": 3.5, "least_direct_gap_with_spin_orbit_eV": 3.71}, "structure": {"cell": {"a": 9.464, "c": 8.601}, "sites": [["Rb", "3a", 0, 0, 0], ["Ta", "3b", 0, 0, 0.5], ["Cl", "18h", 0.1169, 0.8831, 0.6591]], "relaxed_in": "r²SCAN+rVV10", "starting_structure": "a calculated one from the Open Quantum Materials Database"}, "ground_state": {"method": "r²SCAN+rVV10", "program": "dft", "energy_above_hull_meV_per_atom": 18, "band_gap_eV": 2.71, "band_gap_with_spin_orbit_eV": 2.64, "magnetic_order": "none"}, "notes_on_the_results": {"notes": ["The remaining notes are on the crystal's structure and ground state.", "The crystal lies 18 meV per atom above another structure of this formula, one from the Materials Project in space group C2/c."]}, "run_times": {"this_property": ["HSE06 single point with band energies, 2 runs (8 atoms): 16 s (3×3×3 k-mesh, bands at 1 k-point) and 18 s (54 k-points, bands at 4 k-points) on 16 vCPUs (Intel Xeon).", "HSE06+SOC single point with band energies (8 atoms, 3×3×3 k-mesh, bands at 1 k-point): 55 s on 16 vCPUs (Intel Xeon).", "Together these used 24 vCPU-minutes."]}}